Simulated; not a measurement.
{"formula": "ZrO2", "space_group": "Pca2_1", "property": "point defect", "of": {"defect": "Pt on Zr's site"}, "method": {"name": "HSE06 supercell at one k-point, with the atoms relaxed from where r²SCAN left them after a search in PBEsol, and corrected for its size, with r²SCAN's changes of energy in a larger supercell of 192 atoms", "program": "VASP 6.6.1, with our DFT code for the band gap and the permittivities, and pydefect 0.10.1 for the correction", "known_error": "Twelve levels of V to Ni in five semiconductors, none an oxide or halide, lay 0.2 eV too near the valence band on average and up to 0.75; those tests had no larger supercell, no relaxation in the hybrid and no 4d or 5d guest. This method failed a later check on impurities of many sorts, though it would have passed without the cases in Ge. It missed 11 of 52 measured levels, and we allowed at most a fifth. With each missed one put at a band edge, it was off by 17% of the gap on average, and a guess of mid-gap by 24%. That leaves out 54 more, which it hadn't settled or hadn't been run for. Of the 33 in hosts other than Ge it missed 2, and was off by 9%, against that guess's 24%."}, "notes": ["Charges from +2 to −4 were calculated, in a supercell of 96 atoms whose images lie 10.6 Å apart. There, at one mean-value k-point, away from Γ, VASP relaxed 65 defect structures with PBEsol, and then, with r²SCAN, the best at each charge that the defect held. A relaxation stops, often at its first step in the second functional, once it is predicted to gain under 4 meV more in the first or 8 meV in the second, and that gain is counted. One that runs out of steps may have up to 50 meV left. The size correction (after Kumagai and Oba) uses a static permittivity of 22 to 28 by axis.", "Each charge's spin was chosen at a k-point that splits degenerate levels, and in PBEsol unless another came close there, so a higher one may be the true one. An electron that might trap itself beside it wasn't sought. Only the nearest neighbours are listed, so longer bonds may be left out.", "Spin–orbit coupling is left out, though it is strong in the 5d shell of Pt, so any level or spin that involves that shell is less sure.", "The remaining notes are on the crystal's structure and ground state.", "The gap in r²SCAN is typically 20 to 30% too narrow, by our tests."], "caution": "Some of these results are doubtful; see the notes after them.", "values": {"host_band_gap_eV": 5.51, "stable_charges": [2, 1, 0, -1, -2, -4], "transition_levels": [{"charges": "+2/+1", "above_valence_band_eV": 0.26, "below_conduction_band_eV": 5.24}, {"charges": "+1/0", "above_valence_band_eV": 1.07, "below_conduction_band_eV": 4.44}, {"charges": "0/-1", "above_valence_band_eV": 2.87, "below_conduction_band_eV": 2.64}, {"charges": "-1/-2", "above_valence_band_eV": 2.93, "below_conduction_band_eV": 2.58}, {"charges": "-2/-4", "above_valence_band_eV": 4.03, "below_conduction_band_eV": 1.48}], "capture_of_a_carrier": {"charge_before": -1, "captures": "hole", "zero_phonon_line_eV": 2.87, "relaxation_energy_eV": 1.61, "mean_phonon_energy_meV": 47, "huang_rhys_factor": 34.2, "classical_barrier_to_nonradiative_capture_eV": 0.25, "emission_peak_if_radiative_eV": 1.26, "emission_width_at_300_K_eV": 0.76}}, "structure": {"cell": {"a": 5.287, "b": 5.073, "c": 5.098}, "sites": [["Zr", "4a", 0.0306, 0.2336, 0], ["O", "4a", 0.1342, 0.4323, 0.3582], ["O", "4a", 0.2294, 0.9637, 0.7512]], "relaxed_in": "r²SCAN", "starting_structure": "a calculated one from the Materials Project"}, "ground_state": {"method": "r²SCAN", "program": "our DFT code", "energy_above_hull_meV_per_atom": 17, "magnetic_order": "none"}, "notes_on_the_results": {"notes": ["VASP then relaxed the perfect cell and seven of the defect's structures in HSE06, on the same lattice. The perfect cell's atoms moved by up to 0.02 Å, which gained 0.04 eV, and the defect's structures were given the same moves beforehand. The valence-band top is the perfect cell's highest level, moved by r²SCAN's step from its k-point to the true top. The gap of 5.51 eV is HSE06's by our DFT code on r²SCAN's structure, plus the 0.01 eV by which relaxing widened it at the cell's k-point.", "With r²SCAN, VASP also relaxed the states that are stable or nearly so in a larger supercell, of 192 atoms whose images lie 14.4 Å apart, and corrected them likewise. That changed their energies by +0.08 eV at +2, +0.02 eV at +1, +0.01 eV at 0, −0.01 eV at −1, +0.01 eV at −2, −0.02 eV at −3 and +0.05 eV at −4. HSE06 wasn't run in that cell, and its energies at those charges are given the same changes.", "As the Fermi level rises through the gap, the defect's charge goes from +2 to +1, then 0, then −1, then −2, then −4. (+2/+1) lies 0.26 eV above the valence-band top and 5.24 eV below the conduction-band bottom. (+1/0) lies 1.07 eV above the valence-band top and 4.44 eV below the conduction-band bottom. (0/−1) lies 2.87 eV above the valence-band top and 2.64 eV below the conduction-band bottom. (−1/−2) lies 2.93 eV above the valence-band top and 2.58 eV below the conduction-band bottom. (−2/−4) lies 4.03 eV above the valence-band top and 1.48 eV below the conduction-band bottom. It takes more than one electron at once (negative U), and there the charge −3 lies 0.61 eV higher.", "Counting from the valence-band top, the study from r²SCAN's energies, in HSE06's gap of 5.50 eV on r²SCAN's structure, has (+2/+1) at 0.66 eV; (+1/0) at 1.22 eV; (0/−1) at 2.85 eV; (−1/−2) at 3.04 eV; (−2/−4) at 3.91 eV.", "At a charge of 0, it has 6 O at 1.99 to 2.08 Å, where Zr had 7 O at 2.04 to 2.29 Å (of which 1 O is now 2.99 Å away), and lies 0.4 Å off the site. At a charge of −1, with one unpaired electron and 69% of the atoms' spin on one Pt, it has 5 O at 2.02 to 2.21 Å, where Zr had 7 O at 2.04 to 2.29 Å (of which 2 O are now 2.63 to 2.84 Å away), and lies 0.3 Å off the site. At a charge of +1, with one unpaired electron and 86% of the atoms' spin on one O and one Pt, it has 6 O at 1.93 to 2.06 Å, where Zr had 7 O at 2.04 to 2.29 Å (of which 1 O is now 2.99 Å away), and lies 0.4 Å off the site. At a charge of −2, it has 4 O at 1.98 to 2.04 Å, where Zr had 7 O at 2.04 to 2.29 Å (of which 3 O are now 2.94 to 3.35 Å away), and lies 0.9 Å off the site. At a charge of +2, with two unpaired electrons and 69% of the atoms' spin on one O and one Pt, it has 6 O at 1.86 to 2.02 Å, where Zr had 7 O at 2.04 to 2.29 Å (of which 1 O is now 3.00 Å away), and lies 0.4 Å off the site.", "The defect's own relaxation in HSE06 gained 0.06 eV at +2, 0.07 eV at +1, 0.02 eV at 0, 0.02 eV at −1, 0.02 eV at −2, 0.05 eV at −3 and 0.03 eV at −4.", "At a charge of −1 the defect can capture a hole from the valence-band top, which frees 2.87 eV. The atoms then move, by 4.1 amu^½ Å in mass-weighted distance, and give 1.61 eV to phonons, so the emission peaks at 1.26 eV. Of that relaxation, 0.30 eV is the correction for the cell's size, mostly for the ions' polarisation beyond it. The motion and its forces are only those within the cell. By the forces that set off that motion, the phonons' mean energy is 47 meV, and so the Huang–Rhys factor is 34. That makes the band 0.65 eV wide at half its height in the cold, and 0.76 eV at 300 K. The two states' parabolas cross 0.25 eV up, which is the classical barrier to capture without light. Any error in HSE06's gap passes into these energies. Stiff modes rule the phonons' mean energy, so the Huang–Rhys factor is a lower bound. This isn't the light of a transition within Pt's own d or f shells, which wasn't calculated. In our one test, HSE06 put the emission of C in GaN 0.6 eV too low.", "Where Pt has a partly filled d or f shell, its levels are less sure, since its starting structures and spins come from semilocal functionals, and a hybrid too can misplace such a shell. That near the valence-band top, and at so high a charge, (+2/+1) may not lie in the gap at all, given the error of the correction for the cell's size.", "The charge −1 is stable by only 0.03 eV, which is within this method's error, so it may not be stable at all. In the study in r²SCAN, the last hole at a charge of +2 is bound hardly more deeply, if at all, than one that traps itself in the perfect crystal, which gains 0.52 eV with its self-interaction avoided. So it may belong or pass to the host, and that charge may not be stable. HSE06 often makes so wide a gap too narrow, by a few tenths of an eV or, in the widest, by over 2 eV, so levels may lie further from one edge or both than is given, and one just inside the true gap may be missed.", "The functionals r²SCAN, HSE06 and DD-RSH-CAM agree that this defect can turn positive (a donor level) or negative (an acceptor level), and that it is stable at a charge of +2, +1, 0, −1, −2 and −4. A level counts here however deep it is, and needn't dope the crystal. Of the levels that can be compared, (+2/+1) differs most: r²SCAN, HSE06 and DD-RSH-CAM put it 12%, 5% and 16% of the way up their gaps, and differ by 11% of the gap. These results aren't independent: each hybrid starts from r²SCAN's structures and spins and tries no other charge, and r²SCAN takes HSE06's band edges.", "Across a series of dopants on Zr's site in this crystal, r²SCAN, HSE06 and DD-RSH-CAM agree on the trend of the levels that all three give as values. Among 12 dopants, 24 pairs of those levels have the same charges and lie at least 5% of the gap apart in some functional, and all three put 24 of these pairs in the same order. That leaves out any level that one of them doesn't settle, on which they may agree less. On whether a dopant can turn positive, negative, both or neither anywhere in the gap, they agree for 9 of the 10 whose stable charges all three give.", "The remaining notes are on the crystal's structure and ground state.", "The crystal lies 17 meV per atom above another structure of this formula, a measured one (COD 2300296) in space group P2_1/c."]}, "run_times": {"this_property": ["Our DFT code, r²SCAN single point (12 atoms, 72 k-points): 4 s on 4 vCPUs (AMD EPYC).", "Our DFT code, HSE06 single point with band energies (12 atoms, 36 k-points, bands at 8 k-points): 55 s on 16 vCPUs (Intel Xeon).", "Our DFT code, r²SCAN single point with band energies (12 atoms, 128 k-points, bands at 4 k-points): 6 s on 4 vCPUs (AMD EPYC).", "Our DFT code, r²SCAN DFPT Γ-point phonons, permittivity and Born charges with their ground state (12 atoms, 72 k-points, further k-points of its own for the field's response): 13 s on 16 vCPUs (AMD EPYC).", "pydefect, finite-size charge corrections, 81 runs: 2 to 4 s each on 4 vCPUs (AMD EPYC), summing to 3.2 min.", "Its runs, timed or not, include those on the perfect crystal, and the semilocal search for the defect's structures."]}}